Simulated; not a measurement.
{"formula": "Y2Hf5Ir3", "space_group": "Cmc2_1", "property": "orbital make-up of the electronic states", "method": {"name": "r²SCAN, with Löwdin's projections of the states", "program": "our DFT code", "known_error": "In our tests on 61 crystals, our DFT code and VASP agreed within 0.05 eV on a centre and 1 point on a share nine times in ten, but another choice of orbitals often changes a share by 10 to 60% of itself, and typically moves a centre by 0.1 eV, or by 0.3 for an early metal's d and 0.7 for a metal's p."}, "notes": ["Our DFT code projects the states on free atoms' orbitals, made orthogonal by Löwdin's method, and our own script averages over energy, so counts and shares are approximate.", "A shell's centre is the mean energy of the middle 80% of its filled states, over all its element's atoms, and its marks are the means around their 10% and 90% points. Its count includes its share of the bonds, so a formally empty shell has one too.", "Energies are from the Fermi level, and states are counted down to −12 eV, or −17 for Y 4d and Hf 5d. A shell may have gaps between its marks, so its centre is a mean and needn't be a level. Weight in a distant band can pull a mark far out, and the centre too.", "Densities of states are of both spins, and are converged to about 5%, except beside narrow peaks and in dips. Those at the Fermi level are averaged over about 0.1 eV, so beside a steep edge they take in its tail.", "The rest of the states lies in shells that aren't named, such as most elements' outer s, or in no orbital, as between the atoms. Most metals' empty p shells aren't projected on, so their neighbours' counts and shares take in part of that weight.", "The d shell of Y is wide enough to take in part of the neighbours' states, so its weight in the filled states and at the Fermi level can be too high.", "These states are calculated without spin–orbit coupling, which would split Hf 5d and Ir 5d."], "values": {"filled_shells": {"Y 4d": {"electrons_per_atom": 2.1, "centre_eV": -2.03, "lower_mark_eV": -4.5, "upper_mark_eV": -0.2}, "Hf 5d": {"electrons_per_atom": 3.0, "centre_eV": -2.24, "lower_mark_eV": -4.3, "upper_mark_eV": -0.4}, "Ir 5d": {"electrons_per_atom": 7.9, "centre_eV": -3.3, "lower_mark_eV": -4.1, "upper_mark_eV": -2.2}}, "states_at_the_fermi_level_per_eV_per_atom": 0.8, "mean_states_per_eV_per_atom_in_ranges_from_the_fermi_level": {"−1.5 to 0 eV": 0.75, "−0.3 to 0 eV": 0.82, "0 to 0.3 eV": 0.76, "0 to 1.5 eV": 0.77}, "shares_at_the_fermi_level_percent": {"Hf 5d": 49, "Y 4d": 23, "Ir 5d": 8, "the rest": 19}, "states_at_the_fermi_level_per_eV_per_atom_of_its_element": {"Y 4d": 0.93, "Hf 5d": 0.79, "Ir 5d": 0.21}}, "structure": {"cell": {"a": 4.526, "b": 27.245, "c": 6.967}, "sites": [["Y", "4a", 0, 0.0227, 0.0017], ["Y", "4a", 0, 0.3269, 0], ["Hf", "4a", 0, 0.0966, 0.6354], ["Hf", "4a", 0, 0.2042, 0.2072], ["Hf", "4a", 0, 0.2102, 0.789], ["Hf", "4a", 0, 0.3728, 0.4935], ["Hf", "4a", 0, 0.4462, 0.847], ["Ir", "4a", 0, 0.1044, 0.2466], ["Ir", "4a", 0, 0.2727, 0.4974], ["Ir", "4a", 0, 0.4507, 0.2279]], "relaxed_in": "r²SCAN", "starting_structure": "a calculated one from the Alexandria database"}, "ground_state": {"method": "r²SCAN", "program": "our DFT code", "energy_above_hull_meV_per_atom": 38, "magnetic_order": "none"}, "notes_on_the_results": {"notes": ["Within 1.5 eV of the Fermi level the density of states, per eV and atom and averaged over about 0.1 eV, is highest (1.11) at +1.30 eV. Within 1.5 eV of the Fermi level it is lowest (0.31) at the lower end of that range."]}, "run_times": {"this_property": ["Our DFT code, r²SCAN single point with density of states (20 atoms, 320 k-points, 2,250-point k-mesh for the density of states): 13 min on 16 vCPUs (Intel Xeon)."]}}